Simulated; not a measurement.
{"formula": "BaCrTeO6", "space_group": "C2", "property": "Bader charges", "method": {"name": "r²SCAN, with Bader's analysis of the density", "program": "our DFT code", "known_error": "In our tests on over 100 crystals, our DFT code's and VASP's mean charges of an element differed by 0.01 e in the median, and by about 0.3 e at most, in perchlorates, where our DFT code's match a calculation with all the electrons."}, "notes": ["Sites are numbered by element in the order of the structure's list, and are given only where an element's atoms differ by 0.05 e or more.", "A Bader charge is not an oxidation state: in a salt it's usually smaller, and in an alloy it also counts how the atoms share the space.", "Our own script averages the atoms' charges, and gives any maximum of the density on a bond between two like atoms of a non-metal or metalloid to those atoms.", "The values leave out spin–orbit coupling.", "The remaining notes are on the crystal's structure and ground state.", "r²SCAN can choose the wrong magnetic order, or give one to a crystal that really has none."], "caution": "The crystal's structure or ground state is in some doubt; see the notes after the results.", "structure": {"cell": {"a": 5.215, "b": 8.814, "c": 5.781, "beta": 91.28}, "sites": [["Ba", "2a", 0, 0, 0], ["Cr", "2b", 0, 0.6728, 0.5], ["Te", "2b", 0, 0.3308, 0.5], ["O", "4c", 0.1094, 0.4986, 0.6883], ["O", "4c", 0.1949, 0.1919, 0.6893], ["O", "4c", 0.1955, 0.7982, 0.6893]], "relaxed_in": "r²SCAN", "starting_structure": "a calculated one from the Alexandria database"}, "values": {"mean_charges_e": {"Ba": 1.72, "Cr": 2.07, "Te": 3.38, "O": -1.19}, "charges_of_unlike_sites_e": {"O1": -1.21, "O2": -1.22, "O3": -1.16}, "mean_basin_volumes_Å3": {"Ba": 25.7, "Cr": 6.9, "Te": 8.8, "O": 15.2}}, "ground_state": {"method": "r²SCAN", "program": "our DFT code", "energy_above_hull_meV_per_atom": 30, "magnetic_order": "antiferromagnetic"}, "notes_on_the_results": {"notes": ["The remaining notes are on the crystal's structure and ground state.", "Without a U, the gap in r²SCAN of a compound with moments on an open d shell can be several times too narrow."]}, "run_times": {"this_property": ["Our DFT code, r²SCAN single point with Bader charges (18 atoms, 150 k-points, spin-polarised): 56 s on 16 vCPUs (AMD EPYC)."]}}